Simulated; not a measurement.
{"formula": "Ba4HfO6", "space_group": "R-3c", "property": "dielectric response", "method": {"name": "r²SCAN perturbation theory, at 0 K", "program": "dft", "known_error": "In our tests against measurements, in r²SCAN, electronic permittivities under 5, in transition metals' compounds, were typically 10% off (4 crystals), and static ones from 20 to 40 were 16% off (20, mostly measured at room temperature)."}, "notes": ["The indices and the reflectance, at normal incidence, hold well below the gap and above the vibrations, and the polarisability is by Clausius and Mossotti's relation. A single permittivity is a mean over directions, and the single index and the reflectance follow from the mean electronic permittivity. The principal indices are listed lowest first, and the birefringence is their spread.", "Tensors have x along a and y in the plane of a and b, and a Born tensor is that of the atom at its site's listed position, with a row for each direction of the field. An element's sites are numbered in the structure's order.", "The listed frequencies are harmonic, at Γ and transverse, with each degenerate set given once. Stability away from Γ wasn't calculated.", "The values leave out spin–orbit coupling.", "The remaining notes are on the crystal's structure and ground state.", "The gap in r²SCAN is typically 20 to 30% too narrow, by our tests."], "caution": "Some of these results are doubtful; see the notes after them.", "values": {"static_permittivity": 24.7, "electronic_permittivity": 4.01, "ionic_permittivity": 20.6, "refractive_index": 2.0, "principal_refractive_indices": [1.986, 1.986, 2.038], "birefringence": 0.051, "reflectance_below_the_gap": 0.112, "electronic_polarisability_Å3_per_formula_unit": 24.1, "static_permittivity_tensor": [[24.9, 0, 0], [0, 24.9, 0], [0, 0, 24.2]], "electronic_permittivity_tensor": [[3.95, 0, 0], [0, 3.95, 0], [0, 0, 4.15]], "born_charges_e": [{"site": "Ba1", "mean": 2.74, "tensor": [[2.04, 0, 0], [0, 2.04, 0], [0, 0, 4.15]]}, {"site": "Ba2", "mean": 2.68, "tensor": [[2.52, 0, 0], [0, 3.03, 0.46], [0, 0.38, 2.49]]}, {"site": "Hf", "mean": 4.87, "tensor": [[4.71, -0.05, 0], [0.05, 4.71, 0], [0, 0, 5.21]]}, {"site": "O", "mean": -2.61, "tensor": [[-2.25, 0.32, -0.23], [0.32, -2.78, 0.41], [-0.17, 0.35, -2.81]]}], "infrared_active_frequencies_cm-1": [64, 72, 73, 96, 106, 125, 140, 185, 195, 223, 250, 266, 288, 317, 360, 362, 423], "permittivity_that_each_adds": [1.36, 0.5, 0.14, 0.29, 0.03, 4.58, 3.09, 1.72, 2.1, 2.58, 1.99, 0.2, 1.87, 0.01, 0.01, 0.08, 0.1], "other_optical_frequencies_cm-1": [47, 77, 78, 79, 103, 112, 123, 130, 149, 149, 177, 187, 211, 228, 236, 331, 335, 346, 365, 419, 425, 442, 448, 576, 583], "highest_polar_longitudinal_frequency_cm-1": 506}, "structure": {"cell": {"a": 10.391, "c": 12.909}, "sites": [["Ba", "6a", 0, 0, 0.25], ["Ba", "18e", 0.3612, 0, 0.25], ["Hf", "6b", 0, 0, 0], ["O", "36f", 0.0229, 0.1762, 0.4043]], "relaxed_in": "r²SCAN", "starting_structure": "a calculated one from the Alexandria database"}, "ground_state": {"method": "r²SCAN", "program": "dft", "energy_above_hull_meV_per_atom": 58, "magnetic_order": "none"}, "notes_on_the_results": {"notes": ["The k-mesh may be coarse for the vibrations. It wasn't refined further, since a small error in their forces would change the static permittivity by under 4%.", "Of the 20.6 that the ions add to the mean permittivity, 4.58 comes from the vibration at 125 cm⁻¹ (kinetic energy 42% Ba, 37% Hf and 21% O), 3.09 from that at 140 cm⁻¹ (50% Ba, 29% O and 21% Hf) and 2.58 from that at 223 cm⁻¹ (64% O and 32% Hf). The lowest vibration that adds 0.1 or more is at 64 cm⁻¹ (71% Ba and 25% Hf), and adds 1.36. The polar vibrations' mean frequency, weighted by what each adds and taken over inverse squares, is 134 cm⁻¹.", "The lowest optical vibration's kinetic energy is 90% Ba, and the highest one's 100% O.", "The structure's symmetry forbids piezoelectricity."]}, "run_times": {"this_property": ["r²SCAN DFPT Γ-point phonons, permittivity and Born charges with their ground state (22 atoms, 3×3×3 k-mesh, further k-points of its own for the field's response): 9.1 min on 4 vCPUs (AMD EPYC 7R43)."]}}